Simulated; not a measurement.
{"formula": "Sc12Co6In", "space_group": "Im-3", "property": "magnetic moments under pressure", "method": {"name": "r²SCAN, from cells of slightly less and more volume with the shape and atoms relaxed, at 0 K", "program": "dft", "known_error": "In our tests of r²SCAN on three strongly magnetic metals, the net moment's fall with pressure was within 12% of the measured one in two of them, but three times too small in YFe₂, and in 29 crystals whose d ln m/d ln V was 1 or more, another meta-GGA found no magnetic order in half, and typically differed by a factor of two in the rest."}, "notes": ["The remaining notes are on the crystal's structure and ground state.", "r²SCAN puts the magnetic metals Cr, Fe and Co too low in energy beside many of their compounds, so one that has been made can seem unstable, most of all where that element is among its competing phases.", "r²SCAN can give a metal moments that are too large, or that the real one lacks, and can choose the wrong order."], "structure": {"cell": {"a": 8.994}, "sites": [["Sc", "24g", 0, 0.1953, 0.2966], ["Co", "12e", 0.1191, 0, 0.5], ["In", "2a", 0, 0, 0]], "relaxed_in": "r²SCAN", "starting_structure": "a calculated one from the Alexandria database"}, "values": {"log_moment_slope_with_log_volume": 4.54, "hydrostatic_bulk_modulus_GPa": 73.6}, "ground_state": {"method": "r²SCAN", "program": "dft", "energy_above_hull_meV_per_atom": 47, "magnetic_order": "ferrimagnetic"}, "notes_on_the_results": {"notes": ["With 2% less and more volume (steps of 0.02 in ln V), and the shape and atoms relaxed, in the same magnetic order, the pressure changes by +1.54 and −1.40 GPa, which is a bulk modulus of 73.6 GPa.", "The integral of the spin density's size, which is 0.48 μB per atom, changes by −9.43% when squeezed and by +8.71% when stretched, so d ln m/d ln V is 4.54. The net moment changes by −0.087 and +0.137 μB per formula unit."]}, "run_times": {"this_property": ["r²SCAN relaxation in a fixed cell, 3 runs (19 atoms, 256 k-points, spin-polarised): from 25 s (1 step) to 52 s (4 steps) on 16 vCPUs (AMD EPYC), summing to 2.1 min."]}}